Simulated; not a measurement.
{"formula": "Na2LiAlH6", "space_group": "Fm-3m", "property": "Seebeck coefficient against doping and temperature", "of": {"carriers": "holes"}, "method": {"name": "Boltzmann equation at a constant relaxation time, on r²SCAN's bands with spin–orbit coupling", "program": "The DFT code and BoltzTraP2 26.3.1", "known_error": "In our only tests with gaps over 1 eV in r²SCAN, on three oxides and TiCoSb, whose gaps reach 2.2 eV, it fell short of all 14 measured coefficients, typically by a third."}, "notes": ["BoltzTraP2 interpolated the bands from 146 k-points that symmetry leaves distinct, and misses further points near the edges by about 1 meV.", "Each mass is that of one parabolic band with as many holes and the same conductivity or Seebeck coefficient.", "While one sign of carrier conducts, the coefficient depends on how the relaxation time changes with energy, and not on its length. The second set of values has scattering in proportion to the density of states, which in doped crystals missed measurements by more, nearly always falling short, and sometimes had the wrong sign.", "Doping only moves the Fermi level in the static crystal's bands, which is crude at 10²¹ per cm³. Phonon drag and polarons are left out, and whether the crystal can be so doped or so heated isn't calculated.", "The remaining notes are on the crystal's structure and ground state.", "The gap in r²SCAN is typically 20 to 30% too narrow, by our tests."], "caution": "Some of these results are doubtful; see the notes after them.", "values": {"net_doping_per_cm3": [1e+18, 1e+19, 1e+20, 1e+21], "seebeck_coefficient_microvolt_per_K": {"300 K": [564, 367, 181, 55], "600 K": [658, 460, 266, 104], "900 K": [714, 516, 320, 144]}, "seebeck_coefficient_with_scattering_by_density_of_states_microvolt_per_K": {"300 K": [512, 317, 138, 32], "600 K": [605, 407, 216, 63], "900 K": [657, 459, 265, 94]}, "conductivity_over_relaxation_time_1e18_per_ohm_m_s": {"300 K": [0.042, 0.42, 4.2, 40], "600 K": [0.041, 0.41, 4.1, 39], "900 K": [0.04, 0.4, 4.0, 38]}, "fermi_level_below_the_valence_band_top_eV": {"300 K": [-0.1, -0.04, 0.03, 0.2], "600 K": [-0.26, -0.14, -0.02, 0.18], "900 K": [-0.45, -0.27, -0.08, 0.16]}, "conductivity_mass_in_electron_masses": {"300 K": [0.67, 0.67, 0.67, 0.71], "600 K": [0.69, 0.69, 0.69, 0.72], "900 K": [0.71, 0.71, 0.71, 0.74]}, "seebeck_mass_in_electron_masses": {"300 K": [1.7, 1.7, 1.7, 1.9], "600 K": [1.8, 1.8, 1.8, 1.9], "900 K": [1.8, 1.8, 1.8, 1.9]}, "highest_power_factor_over_relaxation_time_1e10_W_per_m_K2_s": {"300 K": 15, "600 K": 43, "900 K": 78}, "doping_at_that_power_factor_per_cm3": {"300 K": 2e+20, "600 K": 7e+20, "900 K": 1e+21}, "seebeck_coefficient_at_that_power_factor_microvolt_per_K": {"300 K": 128, "600 K": 126, "900 K": 144}, "gap_of_these_bands_eV": 3.37}, "structure": {"cell": {"a": 7.29}, "sites": [["Na", "8c", 0.25, 0.25, 0.25], ["Li", "4a", 0, 0, 0], ["Al", "4b", 0.5, 0.5, 0.5], ["H", "24e", 0.2617, 0, 0]], "relaxed_in": "r²SCAN", "starting_structure": "a calculated one from the Materials Project"}, "ground_state": {"method": "r²SCAN", "program": "dft", "energy_above_hull_meV_per_atom": 0, "magnetic_order": "none"}, "notes_on_the_results": {"notes": ["The bands have a gap of 3.37 eV, against a gap of 3.37 eV without spin–orbit coupling.", "Within 0.3 eV of their top, the valence bands have maxima at X (3 valleys). Valleys with a barrier of under 15 meV between them count as one.", "The highest power factor is sought among the dopings of 10¹⁷ to 10²¹ per cm³ that give the coefficient the carriers' own sign, and leave the Fermi level within 0.5 eV of the gap. At 900 K it is still rising at one of those limits."]}, "run_times": {"this_property": ["r²SCAN+SOC single point with band energies (10 atoms, 5×5×5 k-mesh, bands at 20 k-points): 7 s on 4 vCPUs (AMD EPYC).", "r²SCAN+SOC single point with band energies, 2 runs (10 atoms, 5×5×5 k-mesh): 5 s (bands at 73 k-points) and 7 s (bands at 89 k-points) on 16 vCPUs (AMD EPYC).", "BoltzTraP2, band interpolation and Boltzmann transport (10 atoms, 4 bands, 146 irreducible k-points): 5 s on 4 vCPUs (AMD EPYC).", "BoltzTraP2, band interpolation and search for valleys (10 atoms, 4 bands, 146 irreducible k-points): 3 s on 4 vCPUs (AMD EPYC).", "Together these used 4.2 vCPU-minutes."]}}